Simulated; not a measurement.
{"formula": "Gd2Zn17", "space_group": "R-3m", "property": "relaxed structure and formation energy", "method": {"name": "r²SCAN", "program": "dft", "known_error": "On alloys and other crystals with few anions or none in our tests, it missed measured formation enthalpies by 0.05 eV per atom and volumes by 1.5% on average. Its competing phases and elements may have used any of our builds. Put on one zero, their energies agreed within 0.13 meV per atom in nine of ten, but about one magnetic run in fifty ended in another state."}, "notes": ["A learned potential took the relaxation's first steps, and DFT finished it. No distortion of lower symmetry was looked for, except any that an order of spins or orbitals brings, so the crystal may be unstable against one.", "The hull is built from a list of measured and predicted phases of these elements, in the same method. Most of those were relaxed by a learned potential and then loosely by DFT, which in a few left the potential's cell as it was.", "The states at the Fermi level are averaged over about 0.1 eV.", "A label such as Zn1 counts that element's sites, in the structure's order.", "The formation energy is relative to ferromagnetic hcp Gd and hcp Zn.", "r²SCAN can choose the wrong magnetic order in a metal."], "values": {"formation_energy_eV_per_atom": -0.277, "energy_above_hull_meV_per_atom": 0, "cohesive_energy_eV_per_atom": 2.02, "band_gap_eV": 0.0, "states_at_fermi_level_per_eV_per_atom": 0.21, "unenhanced_sommerfeld_coefficient_mJ_per_K2_per_mol_of_atoms": 0.5, "density_g_per_cm3": 8.01, "volume_Å3_per_atom": 15.56, "magnetic_order": "antiferromagnetic", "kind_of_order_is_decided_in_this_method": true, "net_moment_μB_per_formula_unit": 0.0, "dimensions_of_bonding": 3, "is_polar": false, "nearest_neighbours_Å": {"Zn–Zn": 2.53, "Gd–Zn": 3.08}, "neighbours": {"Gd": "19 Zn at 3.08 to 3.40 Å", "Zn1": "13 Zn at 2.57 to 2.91 Å and 1 Gd at 3.08 Å", "Zn2": "10 Zn (4 at 2.55, 4 at 2.60 and 2 at 2.71 Å) and 2 Gd at 3.38 Å [icosahedron]", "Zn3": "10 Zn at 2.55 to 2.91 Å and 2 Gd at 3.15 Å [distorted icosahedron]", "Zn4": "9 Zn at 2.53 to 2.82 Å and 3 Gd (1 at 3.18, 1 at 3.31 and 1 at 3.40 Å) [distorted icosahedron]"}, "lowest_mixture_of_other_formulas": [{"formula": "GdZn11", "space_group": "I4_1/amd", "share_of_atoms": 0.737, "formation_energy_eV_per_atom": -0.232, "structure_is_by_analogy": true}, {"formula": "GdZn5", "space_group": "P6/mmm", "share_of_atoms": 0.263, "formation_energy_eV_per_atom": -0.329}], "energy_above_that_mixture_meV_per_atom": -19}, "measured": ["Measured at an unlisted temperature: a = 8.996 Å and c = 13.169 Å (Journal of the Less-Common Metals 127, 189, 1987; COD 1522897). The relaxed volume is 3.9% smaller. In the measured cell, the relaxed fractional coordinates put every atom within 0.02 Å of its measured place.", "Measured: volume 16.19 Å³/atom (diffraction)."], "structure": {"cell": {"a": 8.877, "c": 12.995}, "sites": [["Gd", "6c", 0, 0, 0.3357], ["Zn", "6c", 0, 0, 0.099], ["Zn", "9d", 0.5, 0, 0.5], ["Zn", "18f", 0.2945, 0, 0], ["Zn", "18h", 0.1628, 0.8372, 0.4868]], "relaxed_in": "r²SCAN", "before_relaxation": {"source": "a measured one from the Crystallography Open Database", "space_group": "R-3m", "cell": {"a": 8.996, "c": 13.169}, "sites": [["Gd", "6c", 0, 0, 0.3353], ["Zn", "6c", 0, 0, 0.0997], ["Zn", "9d", 0.5, 0, 0.5], ["Zn", "18f", 0.2962, 0, 0], ["Zn", "18h", 0.1622, 0.8378, 0.4862]]}}, "notes_on_the_results": {"notes": ["Another structure of this formula, one from the Materials Project in space group P6_3/mmc, lies 2 meV per atom above the crystal, which counts as a tie, and has nearly the same volume.", "The relaxed crystal is itself among the listed phases, one from the Materials Project, and the Materials Project or the COD lists a sample in its space group.", "Its electrons could fill whole bands, but these overlap the next by at least 0.86 eV."]}, "run_times": {"relaxation_and_ground_state": ["r²SCAN single point (19 atoms, 32 k-points, spin-polarised): 19 s on 4 vCPUs (AMD EPYC).", "r²SCAN single point, 14 runs (spin-polarised): from 13 s (19 atoms, 196 k-points, light settings) to 1.9 min (38 atoms, 200 k-points) on 16 vCPUs (AMD EPYC), summing to 7.7 min.", "r²SCAN relaxation, 3 runs (spin-polarised): from 32 s (19 atoms, 175 k-points, 5 steps) to 2.2 min (38 atoms, 200 k-points, 5 steps) on 16 vCPUs (AMD EPYC), summing to 3.5 min.", "r²SCAN single point with band energies, 3 runs (38 atoms, 200 k-points, spin-polarised): from 2.5 min (bands at 35 k-points) to 4.2 min (bands at 144 k-points) on 16 vCPUs (AMD EPYC), summing to 9.8 min.", "Together these used 5.6 vCPU-hours."]}}